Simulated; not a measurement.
{"formula": "Ca2GaSn2", "space_group": "P4/mbm", "property": "electric field gradients and quadrupole couplings", "method": {"name": "r²SCAN", "program": "dft", "known_error": "In our tests on 74 crystals, 83 quadrupole couplings of various elements lay typically 10% from the measured ones, and within 25% four times in five, though small ones can be far off."}, "notes": ["The gradients are for atoms at rest. Vzz is the tensor's principal value of largest size. A coupling is the size of eQVzz/h, for the isotope's tabulated quadrupole moment Q (Stone, IAEA, INDC(NDS)-0833, 2021).", "Spin–orbit coupling is left out, which can move the gradients at and beside Sn. In our tests it moved some heavy elements' by next to nothing, and Bi's in Bi₂Se₃ by over half."], "caution": "Some of these results are doubtful; see the notes after them.", "structure": {"cell": {"a": 7.522, "c": 4.807}, "sites": [["Ca", "4g", 0.1695, 0.6695, 0], ["Ga", "2b", 0, 0, 0.5], ["Sn", "4h", 0.3622, 0.8622, 0.5]], "relaxed_in": "r²SCAN", "starting_structure": "a calculated one from the Alexandria database"}, "values": {"sites": {"Ca": {"Vzz_1e21_V_per_m2": 1.5, "asymmetry": 0.54, "isotope": "43Ca", "quadrupole_coupling_size_MHz": 1.48, "highest_NQR_line_MHz": 0.308}, "Ga": {"Vzz_1e21_V_per_m2": -0.98, "asymmetry": 0.0, "Vzz_axis": "along c", "isotope": "69Ga", "quadrupole_coupling_size_MHz": 4.03, "highest_NQR_line_MHz": 2.02}, "Sn": {"Vzz_1e21_V_per_m2": -25.3, "asymmetry": 0.17}}}, "ground_state": {"method": "r²SCAN", "program": "dft", "energy_above_hull_meV_per_atom": 138, "magnetic_order": "none"}, "notes_on_the_results": {"notes": ["At Ga, a coarser mesh of k-points changes the gradient by 17%.", "By Löwdin's projections, Ga's p orbital along the axis of Vzz holds 0.87 electrons, and the two across it 0.69 each on average. These counts move charge from anions to cations, so they compare only between sites with like neighbours, and to about 0.03 electron. In our tests an imbalance of under 0.2 electron followed the gradient poorly.", "At Ca and Sn, a coarser mesh of k-points may change the gradient by up to a quarter, or by 0.04 × 10²¹ V/m² where it is small."]}, "run_times": {"this_property": ["r²SCAN single point with electric field gradients (10 atoms, 1,408 k-points): 19 s on 16 vCPUs (Intel Xeon).", "r²SCAN single point with electric field gradients (10 atoms, 648 k-points): 72 s on 4 vCPUs (Intel Xeon).", "r²SCAN single point (10 atoms, 320 k-points): 56 s on 4 vCPUs (Intel Xeon).", "Together these used 14 vCPU-minutes."]}}